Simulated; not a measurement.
{"step": "Al(CH3)2F* → Al(CH3)2* + F*", "face": "D0₂₃-ZrAl₃(110)", "about": "Part of a network of reactions for the thermal atomic layer deposition of ZrAl3 on itself. The slab was cut from the crystal at rev-vdW-DF2's lattice (a = 4.007, c = 17.296 Å), and is 8.6 Å thick, with its lowest 57% of atoms held and Al outermost. In rev-vdW-DF2 it had the lowest surface energy of 26 endings of 5 low-index faces that aren't polar, each in its smallest cell, at chemical potentials midway between those of the film's equilibria with its two neighbouring solids. In rev-vdW-DF2's tests of this slab with Cl, CO and an adatom, a finer k-mesh than the energies' moved an energy of adsorption by up to 0.03 eV (1.9%), a wider cell (where the site was the same) by 0.01 eV (0.7%), and more held layers by 0.05 eV (3.6%), where the percentages are of those energies' mean size. The film is taken to be this form of the crystal, though it may grow in another, or be amorphous.", "method": "Plane-wave PAW DFT in our DFT code. rev-vdW-DF2 made the structures and vibrations, from starts that learned potentials proposed, and r²SCAN+rVV10, optB88-vdW and RPBE are single points on those structures. optB88-vdW is close kin to rev-vdW-DF2, so their agreement shows little, and RPBE has no dispersion, so it binds large fragments too weakly. A star marks what is adsorbed. Each fragment is alone in its cell on a clean face, where a film that grows is crowded and rough. Energies are electronic, with no zero-point energy unless they say so. The slab is Al66Zr18, with its lowest 48 atoms held, in a cell of 1.47 nm² by 25 Å, with a dipole correction. Its k-mesh is 2×2 shifted for structures and 3×3 shifted for energies, which are extrapolated from a Gaussian smearing of 0.2 eV. Each energy had a search for lower electronic states. rev-vdW-DF2's also tested for a magnet, and the other methods have spin only where it found one. Wavenumbers are with the slab held still, so by the reduced mass the stretch of a bond to one of its atoms is too low, by up to about half where that atom is much the lighter. Reactants and products are each at their lowest found, and apart, from runs that aren't among those timed here. Free molecules and solids were relaxed in rev-vdW-DF2 too, in cells and meshes of their own, and each method has one cutoff for them and the slab. Atoms count as bonded within 1.22 times the sum of their covalent radii plus 0.1 Å, and hollows of different stacking aren't told apart.", "search": "The learned potential PET-MAD began 18 scans and 40 guesses with the bonds half made, and refined the lowest, which it also tried at 24 other places. Another learned potential climbed from 32 copies of the lowest tops. DFT tried 3 of the lowest paths, and a lower one may exist. Moves between sites and conformers are taken to be faster than the step. One calculator jumped between all these structures, which is the likely cause of any warning on its trajectory's energy.", "known_errors": ["Against 15 barriers of small molecules on Ru, Rh, Ir and NiAl, derived from measurements (three are those of functionals that match molecular beams, one of them RPBE), the mean absolute error was 0.41 eV (46% of the mean size) in rev-vdW-DF2, 0.50 (55%) in r²SCAN+rVV10, 0.35 (39%) in optB88-vdW and 0.16 (18%) in RPBE. On average rev-vdW-DF2 put the 7 from the gas 0.56 eV (77%) too low, the 5 splittings on the surface 0.29 eV (31%) too low and the 3 recombinations 0.28 eV (22%) too high. In rev-vdW-DF2, 29 differences between them of over 0.2 eV (0.87 on average) were 58% off, and 86% had the right sign. So rev-vdW-DF2 missed our pass mark (0.2 eV and 25%, with differences under 50% off and 85% right in sign). RPBE met it. Trends between faces are barely tested. No measured case had a halogen, a precursor or a large ligand, or was on Mo or a silicide.", "In all 26 whole reactions that were checked against tabulated enthalpies (of metal halides, carbonyls and RuO₄), all four methods put the way from the gaseous precursor to the film too far uphill, by a mean 1.6 to 1.9 eV a molecule (47% to 57% of the mean size). Their spread doesn't show this error, and how it's shared among the steps is unknown.", "A random 162 steps were searched again on PET-MAD alone, about three times as hard and from another seed. In rev-vdW-DF2 its top was over 0.1 eV lower (about 14% of a typical barrier) in 24, and that much higher in 11. Only 10 of the lower ones were converged saddles that lead to the products, and those were at most 0.5 eV lower.", "As a test of the program alone, VASP made r²SCAN+rVV10 single points on the same structures for 1099 steps of smaller fragments without spin. Its barriers differed from our DFT code's by a mean 0.004 eV (0.6% of their mean size), and by at most 0.03."], "outcome": "The top is a saddle that was converged on DFT's forces, with a negative curvature along its mode. DFT relaxations from its two sides gave the structures before and after it. Those could stop at 0.05 eV/Å, so either may be a shelf and no true minimum.", "top_above_the_reactants_eV": {"rev-vdW-DF2": 0.48, "r²SCAN+rVV10": 0.58, "optB88-vdW": 0.5, "RPBE": 0.42, "range": "0.16 eV, 32% of their mean size (0.10 eV without RPBE)"}, "top_above_the_free_molecule_eV": {"rev-vdW-DF2": -1.05, "r²SCAN+rVV10": -1.2, "optB88-vdW": -1.02, "RPBE": -0.36, "range": "0.84 eV, 93% of their mean size (0.18 eV without RPBE)", "signs": "agree"}, "reaction_energy_eV": {"rev-vdW-DF2": 0.26, "r²SCAN+rVV10": 0.33, "optB88-vdW": 0.31, "RPBE": 0.24, "range": "0.09 eV, 32% of their mean size (0.07 eV without RPBE)", "signs": "agree"}, "rates": {"about": "By transition-state theory, at kT/h over the highest in free energy of the top and the two sides, with no tunnelling, diffusion or count of equivalent paths. Where two fragments meet, a constant is per site, and is to be multiplied by both coverages. The adsorbate's atoms vibrate harmonically on a rigid slab, with imaginary modes and those under 50 cm⁻¹ raised to that, which understates the entropy of what is loosely bound.", "°C": [200, 300, 400], "forward": {"rev-vdW-DF2_zero_point_change_to_the_top_eV": -0.03, "rev-vdW-DF2_prefactor_over_the_top_at_300_°C_per_s": "1.7e+13", "log10_rate_constant_per_s": {"rev-vdW-DF2": [8.5, 9.3, 9.9], "r²SCAN+rVV10": [7.3, 8.4, 9.1], "optB88-vdW": [8.2, 9.1, 9.8], "RPBE": [9.0, 9.8, 10.4], "range": [1.7, 1.4, 1.3], "range_without_RPBE": [1.2, 0.9, 0.8]}}, "backward": {"rev-vdW-DF2_zero_point_change_to_the_top_eV": -0.01, "rev-vdW-DF2_prefactor_over_the_top_at_300_°C_per_s": "4.7e+12", "log10_rate_constant_per_s": {"rev-vdW-DF2": [10.5, 10.9, 11.2], "r²SCAN+rVV10": [10.0, 10.5, 10.8], "optB88-vdW": [10.7, 11.1, 11.3], "RPBE": [10.8, 11.1, 11.3], "range": [0.8, 0.6, 0.5], "range_without_RPBE": [0.7, 0.6, 0.5]}}, "from_the_gas": {"about": "Of an ideal gas that is trapped at every collision, and then either leaves or takes this step, on 15 sites a nm².", "collisions_per_site_and_s_at_10_Pa": [9300.0, 8400.0, 7800.0], "log10_chance_per_collision": {"rev-vdW-DF2": [0.0, 0.0, 0.0], "r²SCAN+rVV10": [0.0, 0.0, 0.0], "optB88-vdW": [0.0, 0.0, 0.0], "RPBE": [-1.6, -2.1, -2.4], "range": [1.6, 2.1, 2.4], "range_without_RPBE": [0.0, 0.0, 0.0]}}}, "in_rev-vdW-DF2": {"apart": {"Al(CH3)2F*": "Al to 2 Al and 1 Zr; C to 1 Al; F to 1 Al", "Al(CH3)2*": "Al to 3 Al and 1 Zr; C to 1 Al", "F*": "F to 2 Al"}, "along_the_path": {"before": {"eV_against_the_top_on_the_structures_mesh": -0.39, "parting_Al1–F10_Å": 1.88, "bonded": "Al to 3 Al and 1 Zr; C to 1 Al; F to 1 Al"}, "top": {"eV_against_the_top_on_the_structures_mesh": 0.0, "parting_Al1–F10_Å": 3.26, "bonded": "Al to 3 Al and 1 Zr; C to 1 Al; F to 1 Al"}, "after": {"eV_against_the_top_on_the_structures_mesh": -0.2, "parting_Al1–F10_Å": 3.72, "bonded": "Al to 3 Al and 1 Zr; C to 1 Al; F to 2 Al"}}, "at_the_top": {"bonds_to_the_slab_Å": {"Al1–Al(s)": [2.67, 2.85, 3.05], "Al1–Zr(s)": [2.78], "C2–Al(s)": [2.17], "F10–Al(s)": [1.74]}, "own_bonds_Å": {"Al1–C2": 2.25, "Al1–C6": 1.97}, "bader_charge_e": -1.42, "bader_charges_e": {"Al1": 1.04, "C2": -0.9, "C6": -0.71, "F10": -0.92}, "work_function_eV": {"clean": 4.21, "with_it": 4.23}, "d_band_centre_of_the_bonded_atoms_when_clean_eV": 1.24, "largest_move_of_a_slab_atom_Å": 0.22, "wavenumbers_cm-1": "80i 58 84 87 110 112 140 160 180 204 271 375 490 513 612 615 627 668 1171 1188 1381 1385 1395 1404 2903 2923 2963 2993 2995 3008", "structure_Å": "Al1 0.00 0.00 1.25; C2 0.09 -2.10 2.06; H3 0.15 -3.20 2.01; H4 0.92 -1.80 2.71; H5 -0.87 -1.90 2.58; C6 0.19 0.92 2.98; H7 0.92 0.44 3.65; H8 -0.79 0.93 3.50; H9 0.50 1.97 2.83; F10 -3.24 0.16 1.59; Zr(s) -0.28 0.38 -1.49; Al(s) -2.69 0.89 0.11; Al(s) 2.36 -0.15 -0.34; Al(s) 0.27 -2.29 -0.10"}}, "notes": ["No barrier was sought between the gas and its adsorbed state."], "run_times": ["a search for a fragment's poses with the learned potential PET-MAD (94 atoms): 697 s on 16 vCPUs (Intel Xeon).", "a search for a step's saddles with the learned potential PET-MAD (94 atoms): 1,861 s on 16 vCPUs (AMD EPYC).", "rev-vdW-DF2 search for a saddle and its ends in our DFT code, with the learned potential PET-MAD choosing the steps (94 atoms): 505 s on 16 vCPUs (AMD EPYC).", "rev-vdW-DF2 relaxation of a slab in our DFT code (84 atoms): 34 s on 16 vCPUs (Intel Xeon).", "rev-vdW-DF2 single point on a slab in our DFT code, with a search for lower electronic states, 3 runs (84 to 94 atoms): 63 to 504 s each on 16 vCPUs (AMD EPYC, Intel Xeon).", "r²SCAN+rVV10 single point on a slab in our DFT code, with a search for lower electronic states, 2 runs (84 to 94 atoms): 99 to 184 s each on 16 vCPUs (AMD EPYC, Intel Xeon).", "optB88-vdW single point on a slab in our DFT code, with a search for lower electronic states, 2 runs (84 to 94 atoms): 56 to 64 s each on 16 vCPUs (AMD EPYC, Intel Xeon).", "RPBE single point on a slab in our DFT code, with a search for lower electronic states, 2 runs (84 to 94 atoms): 31 to 54 s each on 16 vCPUs (AMD EPYC, Intel Xeon).", "searches for saddles and their ends with a learned potential, and not DFT (94 atoms): 11 s on one shared H100.", "rev-vdW-DF2 force constants of an adsorbate by finite differences in our DFT code, 2 runs (94 atoms): 370 to 803 s each on 16 vCPUs (AMD EPYC, Intel Xeon)."]}